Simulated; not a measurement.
{"formula": "Ba4PtAg2", "space_group": "C2/m", "property": "electric field gradients and quadrupole couplings", "method": {"name": "r²SCAN", "program": "dft", "known_error": "These runs use's own PAW data, which differ from the ground state's."}, "notes": ["The gradients are for atoms at rest. Vzz is the tensor's principal value of largest size. A coupling is the size of eQVzz/h, for the isotope's tabulated quadrupole moment Q (Stone, IAEA, INDC(NDS)-0833, 2021). A site's number counts its element's sites in the structure's order.", "Spin–orbit coupling is left out, which can move the gradients at and beside Pt. In our tests it moved some heavy elements' by next to nothing, and Bi's in Bi₂Se₃ by over half.", "We haven't compared a gradient at Pt with measurement, so the known error doesn't cover it."], "caution": "Some of these results are doubtful; see the notes after them.", "structure": {"cell": {"a": 16.989, "b": 4.776, "c": 7.061, "beta": 102.16}, "sites": [["Ba", "4i", 0.1518, 0, 0.8142], ["Ba", "4i", 0.4183, 0, 0.7361], ["Pt", "2a", 0, 0, 0], ["Ag", "4i", 0.2391, 0, 0.3843]], "relaxed_in": "r²SCAN", "starting_structure": "a calculated one from the Alexandria database"}, "values": {"sites": {"Ba1": {"Vzz_1e21_V_per_m2": -8.48, "asymmetry": 0.5, "isotope": "137Ba", "quadrupole_coupling_size_MHz": 48.4, "highest_NQR_line_MHz": 25.2}, "Ba2": {"Vzz_1e21_V_per_m2": 8.19, "asymmetry": 0.14, "isotope": "137Ba", "quadrupole_coupling_size_MHz": 46.7, "highest_NQR_line_MHz": 23.4}, "Pt": {"Vzz_1e21_V_per_m2": -5.18, "asymmetry": 0.06, "Vzz_axis": "at 76° to its shortest bond (to Ba)"}, "Ag": {"Vzz_1e21_V_per_m2": 6.81, "asymmetry": 0.35}}}, "ground_state": {"method": "r²SCAN", "program": "dft", "energy_above_hull_meV_per_atom": 26, "magnetic_order": "none"}, "notes_on_the_results": {"notes": ["By Löwdin's projections in the DFT code, Pt's d orbitals hold 9.20 electrons, and dxy + dx²−y² − (dxz + dyz)/2 − dz² is −0.03, with z along the axis of Vzz. These counts move charge from anions to cations, so they compare only between sites with like neighbours, and to about 0.03 electron. A positive imbalance makes Vzz more positive, but uneven p orbitals, which aren't counted, often outweigh it.", "The gradient at Pt is what is left of large parts that cancel.", "At Ba1, Ba2 and Ag, a coarser mesh of k-points may change the gradient by up to a quarter, or by 0.04 × 10²¹ V/m² where it is small."]}, "run_times": {"this_property": ["r²SCAN single point with electric field gradients (7 atoms, 1,500 k-points): 57 s on 16 vCPUs (Intel Xeon).", "r²SCAN single point with electric field gradients on a coarser k-mesh as a check (7 atoms, 756 k-points): 43 s on 4 vCPUs (Intel Xeon).", "r²SCAN single point (7 atoms, 336 k-points): 15 s on 16 vCPUs (AMD EPYC).", "Together these used 22 vCPU-minutes."]}}